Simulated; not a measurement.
{"material": "amorphous Bi₆₆Pb₃₄ oxide", "nominal_atomic_percent": {"Bi": 28.33, "O": 57.08, "Pb": 14.59}, "how_its_cells_were_made": "The learned potential PET-MAD-S 1.6 cooled 6 melts of about 99 atoms (starting temperature 3900 to 4400 K) at 87 to 97 K/ps, with its pressure corrected to DFT's, to 45% of their starting temperature, and then to 300 K in a few ps. VASP, in r²SCAN+rVV10 without spin, then relaxed each glass's atoms and volume at 0 K. Springs kept the hot anions from pairing. So fast a quench leaves more disorder than a real glass has, and the composition may really crystallise or unmix.", "cell": "Number 5 of 6. One cell's values scatter about the glass's.", "atoms_in_the_cell": {"Bi": 28, "O": 56, "Pb": 14}, "structure": {"method": "A learned potential's quench, last relaxed in r²SCAN+rVV10 by our DFT code.", "cubic_cell_side_angstrom": 12.407, "positions_angstrom": {"Bi": [[4.16, 2.82, 10.15], [7.01, 0.15, 11.2], [7.51, 3.37, 0.93], [7.19, 3.59, 8.99], [5.63, 9.2, 8.23], [1.61, 11.32, 0.94], [2.61, 11.02, 7.38], [2.4, 2.01, 6.93], [10.12, 2.75, 10.39], [9.32, 12.22, 8.75], [9.25, 8.56, 3.47], [10.4, 4.47, 2.09], [0.25, 2.33, 0.44], [0.73, 0.36, 9.72], [3.09, 8.11, 1.13], [2.83, 7.63, 9.94], [3.98, 10.94, 10.98], [11.83, 9.57, 9.96], [6.83, 10.12, 1.4], [12.0, 8.65, 1.31], [0.74, 4.9, 8.78], [3.53, 4.64, 0.73], [8.97, 9.3, 6.88], [6.3, 6.31, 2.85], [6.39, 0.4, 7.05], [7.73, 0.76, 3.33], [10.89, 3.2, 6.73], [0.92, 1.48, 3.78]], "O": [[5.88, 1.69, 9.89], [0.14, 3.02, 2.44], [10.22, 9.48, 5.25], [10.2, 9.82, 8.61], [9.64, 7.25, 7.16], [11.19, 4.17, 0.16], [5.58, 4.39, 10.35], [12.09, 6.66, 8.43], [3.58, 6.24, 11.36], [6.32, 0.35, 4.84], [2.07, 6.03, 1.35], [10.9, 9.35, 12.02], [1.98, 1.09, 1.08], [8.04, 10.7, 12.2], [4.08, 8.97, 11.58], [4.79, 7.84, 3.55], [2.5, 6.1, 8.33], [8.38, 11.9, 6.83], [7.85, 7.98, 4.99], [10.23, 4.99, 5.69], [3.63, 4.28, 2.84], [1.21, 8.33, 0.0], [8.45, 10.4, 2.78], [1.92, 11.12, 11.17], [8.36, 3.78, 10.79], [0.72, 10.99, 8.49], [3.88, 3.31, 8.15], [5.34, 5.99, 1.04], [11.51, 6.63, 1.34], [2.11, 2.86, 4.78], [7.31, 11.67, 9.34], [5.01, 8.32, 6.42], [11.46, 11.58, 10.57], [7.4, 7.98, 2.24], [8.97, 2.05, 8.69], [1.98, 9.56, 2.29], [11.99, 1.22, 8.11], [3.71, 9.87, 9.0], [8.25, 5.14, 1.72], [3.29, 5.79, 5.42], [7.94, 5.57, 8.46], [6.69, 2.57, 2.82], [0.31, 4.32, 6.8], [4.78, 7.37, 9.12], [4.12, 1.17, 6.11], [3.89, 1.32, 3.22], [11.72, 1.8, 5.14], [2.79, 0.33, 8.59], [1.57, 3.73, 12.14], [9.33, 2.59, 1.55], [3.73, 11.36, 0.85], [10.74, 4.3, 8.97], [6.48, 12.25, 1.93], [1.55, 0.08, 5.91], [5.27, 11.05, 6.99], [9.01, 0.71, 11.18]], "Pb": [[11.68, 6.71, 6.19], [0.39, 5.82, 12.07], [3.13, 7.9, 5.08], [8.16, 5.78, 6.19], [4.44, 5.52, 7.39], [4.34, 1.15, 1.15], [11.76, 12.18, 6.34], [4.13, 12.01, 4.5], [1.77, 4.95, 3.92], [10.13, 11.53, 0.16], [9.82, 6.38, 9.4], [4.8, 3.05, 4.33], [6.06, 9.34, 4.67], [5.85, 6.52, 11.14]]}}, "density": {"method": "The volume that VASP's r²SCAN+rVV10 gave after the learned potential's quench.", "known_error": "It was 4% from the measured density (root mean square) in 45 oxide glasses and dense films.", "g_per_cm3": 8.39}, "thermal_conductivity": {"method": "Calculated by the harmonic theory of Allen and Feldman, in r²SCAN+rVV10 without spin, by our plane-wave PAW DFT code. That relaxed the cell's atoms again at its volume, to 0.003 eV/Å, and found its force constants by perturbation theory, at 500 eV and Γ. They were interpolated to 4×4×4 wavevectors, with the long-ranged forces of the Born charges. A mode's diffusivity sums its couplings to the others by the heat flux, and we gave that sum's delta function a Gaussian's standard deviation of 0.67 meV, which is four spacings of the lower half of the modes. The modes have Bose–Einstein statistics, and the structure is frozen at every temperature. Anharmonicity, the long free paths of sound waves, any electrons' heat and a film's interfaces are left out.", "known_error": "It usually reads low, and it failed its check on films. For about 55 bulk oxide glasses at room temperature, it gave a median 0.8 of the measured value, and 0.65 to 1.1 for eight in ten. About a quarter of those were measured as diffusivities, which we multiplied by our own heat capacities. For 19 oxide and nitride films the median was 0.8 too, but that range was 0.5 to 1.6, and it predicted the changes between one laboratory's films no better than assuming none. In–Zn and In–Ga–Zn oxides read 0.45 to 0.75, and no oxide of Hf or Zr could be checked. Other temperatures are nearly unchecked, and the cold values can be much lower still, as Si₃N₄'s was at 100 K.", "at_300_k_w_per_m_k": 0.38, "along_x_y_and_z_at_300_k_w_per_m_k": [0.354, 0.418, 0.369], "by_temperature_w_per_m_k": {"100 K": 0.215, "150 K": 0.279, "200 K": 0.326, "250 K": 0.358, "300 K": 0.38, "400 K": 0.406, "500 K": 0.42, "600 K": 0.428}}, "dielectric_response": {"method": "Perturbation theory in r²SCAN+rVV10 by our DFT code, on a shifted 2×2×2 mesh, with the ions' part from the harmonic modes at Γ. One soft mode can dominate that part in a cell.", "known_error": "These weren't themselves checked against measurements. In 356 oxide cells both constants were a median 2% above those of a method in VASP, whose static constant erred by about 25% against measured oxides. That one was 1.6 to 1.8 times too high for five of nine films with much La or Zr, and only 0.4 to 0.6 of the four highest measured constants, those of Nb₂O₅, SrTa₂O₆, LaLuO₃ and a bismuth borate.", "electronic_dielectric_constant": 5.27, "static_dielectric_constant": 23.1, "mean_born_charges_e": {"Bi": 3.73, "O": -2.56, "Pb": 2.79}}, "run_times": ["r²SCAN+rVV10 relaxation, perturbation theory with a field and Allen–Feldman sums in our DFT code (98 atoms): 1,021 s on 16 vCPUs (AMD EPYC)."]}